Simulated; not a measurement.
{"formula": "Ag6UF12", "space_group": "R-3", "property": "plasma frequency and Fermi velocity", "method": {"name": "r²SCAN", "program": "The DFT code and BoltzTraP2 26.3.1", "known_error": "In our tests on 28 metals, its plasma frequencies missed the measured ones by 13% in the median and were mostly too high, most of all in the magnets Fe and FeSn, at 1.7 and 2.6 times the measured."}, "notes": ["BoltzTraP2 interpolated the bands from 374 irreducible k-points. The sums over the Fermi surface are at 300 K, without spin–orbit coupling. The plasma frequency is Drude's, unscreened. All electrons are taken to have one mean free path λ, which isn't calculated. Correlations that make electrons heavier are left out.", "In reality an actinide's 5f bands are much changed by spin–orbit coupling and by correlation, which are left out, so these figures are only a rough guide wherever those bands reach the Fermi level.", "These are the figures of the magnetic order that is given, and can change much with that order.", "The remaining notes are on the crystal's structure and ground state.", "A partly filled 5f shell has several states in r²SCAN, and a calculation can end in one that is up to 0.1 eV per atom above the lowest, with another gap and another ranking of the magnetic orders. In our tests against measurement, r²SCAN bound uranium's fluorides and chlorides too strongly, by 0.06 to 0.24 eV per atom, and most at its highest valences.", "The ground state's moments on uranium are the spins alone, without the orbital moments that spin–orbit coupling brings. The real moments on uranium, and their order, may be quite different, or they may vanish.", "Without a U, r²SCAN can turn an insulating oxide or halide with moments into a metal.", "r²SCAN can give a metal moments that are too large, or that the real one lacks, and can choose the wrong order."], "caution": "The crystal's structure or ground state is in some doubt; see the notes after the results.", "values": {"plasma_frequency_eV": 0.38, "rms_fermi_velocity_1e5_m_per_s": 0.53, "resistivity_times_mean_free_path_1e-16_ohm_m2": 194, "lowest_plasma_frequency_eV": 0.26, "highest_plasma_frequency_eV": 0.42, "resistivity_times_mean_free_path_along_best_axis_1e-16_ohm_m2": 157, "resistivity_times_mean_free_path_along_worst_axis_1e-16_ohm_m2": 369, "spin_polarisation_of_current_percent": -99}, "structure": {"cell": {"a": 10.342, "c": 10.022}, "sites": [["Ag", "18f", 0.0255, 0.2386, 0.6338], ["U", "3a", 0, 0, 0], ["F", "18f", 0.0113, 0.2277, 0.3925], ["F", "18f", 0.0485, 0.1832, 0.88]], "relaxed_in": "r²SCAN", "starting_structure": "a calculated one from the Alexandria database"}, "ground_state": {"method": "r²SCAN", "program": "dft", "energy_above_hull_meV_per_atom": 48, "magnetic_order": "ferromagnetic", "kind_of_order_is_decided_in_this_method": false}, "notes_on_the_results": {"notes": ["The plasma frequency is 0.42 eV in the ab plane and 0.26 along c, with a root mean square of 0.38.", "The resistivity times λ is 157 × 10⁻¹⁶ Ω m² in the ab plane and 369 along c, with a harmonic mean of 194.", "The mean plasma frequency is 0.02 eV for the majority spin and 0.38 eV for the minority spin, which add in squares. In these sums the two spins have 0.00 and 0.31 states per eV and atom. With one relaxation time, the current's spin polarisation is 99%, in favour of the minority spin.", "The remaining notes are on the crystal's structure and ground state.", "The magnetic order is undecided, since the lowest states are too close to rank with confidence.", "The ground state's Fermi level lies about 0.2 eV below a gap of about 1.1 eV, with 1 hole between them for every 19 atoms. r²SCAN puts the filled 5f levels of uranium too high and the empty ones too low, which can close a gap, and then makes its magnetic order unreliable."]}, "run_times": {"this_property": ["r²SCAN single point with band energies, 5 runs (19 atoms, 8×8×8 k-mesh, spin-polarised): from 60 s (bands at 50 k-points) to 2.5 min (bands at 320 k-points) on 16 vCPUs (Intel Xeon), summing to 8.4 min.", "BoltzTraP2, band interpolation and Boltzmann transport, 3 runs (19 atoms, 10 bands): from 2 s (50 irreducible k-points) to 3 s (374 irreducible k-points) on 4 vCPUs (AMD EPYC), summing to 7 s.", "Together these used 2.2 vCPU-hours."]}}